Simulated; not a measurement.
{"formula": "Ba3SnTa2O9", "space_group": "P-3m1", "property": "infrared spectrum", "method": {"name": "r²SCAN, from the harmonic vibrations at Γ and the Born charges", "program": "dft", "known_error": "In our tests of r²SCAN on 200 measured infrared and Raman lines of 41 crystals, half of the frequencies were within 1.6% and nine in ten within 7%, soft ones worst, but no intensity was compared with a measurement."}, "notes": ["By symmetry, the optical modes are 4A1g + 5Eg, seen in Raman spectra alone; 7A2u + 9Eu, seen in infrared spectra alone; and 2A1u + A2g, seen in neither.", "Only a few kinds of bond are examined in naming a mode's motion, so it may also stretch others.", "The lines are at their harmonic, transverse frequencies, and a negative one is imaginary. Stability away from Γ wasn't calculated. Intensities are areas, averaged over directions and for a mole of the formula as it's written. A relative one has the largest as 100, and is null where symmetry forbids the line. Brackets give the direction of the field that is absorbed. Only the main shares of the kinetic energy are given.", "The values leave out spin–orbit coupling.", "The remaining notes are on the crystal's structure and ground state.", "The gap in r²SCAN is typically 20 to 30% too narrow, by our tests."], "caution": "Some of these results are doubtful; see the notes after them.", "structure": {"cell": {"a": 5.918, "c": 7.633}, "sites": [["Ba", "1a", 0, 0, 0], ["Ba", "2d", "1/3", "2/3", 0.3136], ["Sn", "1b", 0, 0, 0.5], ["Ta", "2d", "1/3", "2/3", 0.8376], ["O", "3e", 0.5, 0, 0], ["O", "6i", 0.1759, 0.8241, 0.704]], "relaxed_in": "r²SCAN", "starting_structure": "a calculated one from the Alexandria database"}, "values": {"infrared_active_lines": 16, "strongest_line_cm-1": null, "as_calculated_for_the_unstable_structure": {"strongest_line_cm-1": 449, "its_intensity_km_per_mol": 7456, "total_intensity_km_per_mol": 23252, "highest_polar_longitudinal_frequency_cm-1": 800, "lines": [{"frequency_cm-1": -146, "symmetry": "Eu (⊥ c)", "relative_intensity": 0, "raman_active": false, "kinetic_energy": "O 99%"}, {"frequency_cm-1": -89, "symmetry": "A1u", "relative_intensity": null, "raman_active": false, "kinetic_energy": "O 100%"}, {"frequency_cm-1": -39, "symmetry": "A2u (∥ c)", "relative_intensity": 36, "raman_active": false, "kinetic_energy": "Sn 51%, O 37%"}, {"frequency_cm-1": 57, "symmetry": "A2g", "relative_intensity": null, "raman_active": false, "kinetic_energy": "O 100%"}, {"frequency_cm-1": 65, "symmetry": "Eu (⊥ c)", "relative_intensity": 46, "raman_active": false, "kinetic_energy": "Ba 40%, O 38%"}, {"frequency_cm-1": 70, "symmetry": "A1g", "relative_intensity": null, "raman_active": true, "kinetic_energy": "Ba 95%"}, {"frequency_cm-1": 72, "symmetry": "Eg", "relative_intensity": null, "raman_active": true, "kinetic_energy": "Ba 76%"}, {"frequency_cm-1": 73, "symmetry": "A2u (∥ c)", "relative_intensity": 3, "raman_active": false, "kinetic_energy": "Ba 81%"}, {"frequency_cm-1": 98, "symmetry": "Eg", "relative_intensity": null, "raman_active": true, "kinetic_energy": "O 59%, Ba 22%, Ta 19%"}, {"frequency_cm-1": 106, "symmetry": "Eu (⊥ c)", "relative_intensity": 12, "raman_active": false, "kinetic_energy": "Ba 76%"}, {"frequency_cm-1": 108, "symmetry": "A2u (∥ c)", "relative_intensity": 2, "raman_active": false, "kinetic_energy": "Ba 68%, Ta 18%"}, {"frequency_cm-1": 113, "symmetry": "Eu (⊥ c)", "relative_intensity": 14, "raman_active": false, "kinetic_energy": "Sn 44%, Ba 39%"}, {"frequency_cm-1": 171, "symmetry": "Eu (⊥ c)", "relative_intensity": 5, "raman_active": false, "kinetic_energy": "O 65%, Ta 17%, Sn 16%"}, {"frequency_cm-1": 188, "symmetry": "A1g", "relative_intensity": null, "raman_active": true, "kinetic_energy": "Ta 86%"}, {"frequency_cm-1": 200, "symmetry": "Eu (⊥ c)", "relative_intensity": 31, "raman_active": false, "kinetic_energy": "O 66%, Ta 27%"}, {"frequency_cm-1": 224, "symmetry": "Eg", "relative_intensity": null, "raman_active": true, "kinetic_energy": "Ta 55%, O 44%"}, {"frequency_cm-1": 238, "symmetry": "A1u", "relative_intensity": null, "raman_active": false, "kinetic_energy": "O 100%"}, {"frequency_cm-1": 253, "symmetry": "A2u (∥ c)", "relative_intensity": 22, "raman_active": false, "kinetic_energy": "O 48%, Ta 35%"}, {"frequency_cm-1": 299, "symmetry": "Eg", "relative_intensity": null, "raman_active": true, "kinetic_energy": "O 89%"}, {"frequency_cm-1": 372, "symmetry": "A1g", "relative_intensity": null, "raman_active": true, "kinetic_energy": "O 92%"}, {"frequency_cm-1": 389, "symmetry": "Eu (⊥ c)", "relative_intensity": 0, "raman_active": false, "kinetic_energy": "O 99%"}, {"frequency_cm-1": 399, "symmetry": "A2u (∥ c)", "relative_intensity": 0, "raman_active": false, "kinetic_energy": "O 99%"}, {"frequency_cm-1": 449, "symmetry": "Eu (⊥ c)", "relative_intensity": 100, "raman_active": false, "kinetic_energy": "O 98%", "motion": "stretches Ta–O"}, {"frequency_cm-1": 482, "symmetry": "A2u (∥ c)", "relative_intensity": 32, "raman_active": false, "kinetic_energy": "O 95%", "motion": "stretches Ta–O"}, {"frequency_cm-1": 532, "symmetry": "Eu (⊥ c)", "relative_intensity": 9, "raman_active": false, "kinetic_energy": "O 97%", "motion": "stretches Ta–O"}, {"frequency_cm-1": 594, "symmetry": "Eg", "relative_intensity": null, "raman_active": true, "kinetic_energy": "O 96%", "motion": "stretches Ta–O"}, {"frequency_cm-1": 790, "symmetry": "A1g", "relative_intensity": null, "raman_active": true, "kinetic_energy": "O 97%", "motion": "stretches Ta–O"}, {"frequency_cm-1": 793, "symmetry": "A2u (∥ c)", "relative_intensity": 1, "raman_active": false, "kinetic_energy": "O 100%", "motion": "stretches Ta–O"}]}}, "ground_state": {"method": "r²SCAN", "program": "dft", "energy_above_hull_meV_per_atom": 119, "magnetic_order": "none"}, "notes_on_the_results": {"notes": ["No line or strength counts as a value, since the structure is unstable.", "The Born charges, as means over directions and each element's atoms, are 2.80 for Ba, 4.11 for Sn, 7.21 for Ta and −2.99 for O. A line's dipole needn't follow from the mean Born charges, since their principal values run from 3.35 to 5.64 for Sn and from −5.77 to −1.52 for O.", "An imaginary frequency means that in r²SCAN the crystal would distort along that vibration. Moving the atoms along the vibration at 146i cm⁻¹ would lower the space group to Cm or C2, or further, depending on how its components are combined."]}, "run_times": {"this_property": ["r²SCAN DFPT Γ-point phonons, permittivity and Born charges with their ground state (15 atoms, 100 k-points, further k-points of its own for the field's response): 56 s on 16 vCPUs (Intel Xeon)."]}}